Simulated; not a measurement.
{"subject": "Segregation of C as an interstitial to the Σ3 (111)[1-10] symmetric tilt boundary of RhAl (CsCl type)", "series": ["Guests as interstitials at the Σ3 (111)[1-10] symmetric tilt boundary of RhAl (CsCl type), in which the guest changes", "C as an interstitial at the grain boundaries of RhAl (CsCl type), in which the boundary changes"], "method": "Plane-wave PAW r²SCAN, at a cutoff of 450 eV, with no spin–orbit coupling, zero-point energy or entropy. The periodic cell has 112 sites and one guest for every 0.61 nm² of the boundary, 8.4 Å from its images. Its size is fixed, and its second boundary, whose atoms are held, is 12.4 Å away. The learned potential PET-MAD proposed forms at the boundary from 49 starts. r²SCAN relaxed 2 of those forms, mostly the likeliest to be lowest. The perfect crystal, in a cell of 128 sites, was searched likewise. Throughout, the perfect crystal included, the guest is an added atom. It may prefer another sort of site, which isn't compared here. A guest beside a vacancy wasn't tried, and a large one may lie lower there. Relaxations ran to 0.015 eV/Å, looser than the program's default, on 6 k-points with a Gaussian smearing of 0.25 eV. Each energy is a single point on 39 k-points, at a smearing of 0.15 eV, with a search for lower electronic states, extrapolated to no smearing. In those the program solves a few k-points and interpolates to the rest, which isn't its default, and the search's trials take a coarser mesh. The other cells' meshes are about as dense. The other methods are such single points on r²SCAN's lowest structures, scaled to their own volume of RhAl: PBEsol (390 eV, lengths × 0.9977) and RPBE (390 eV, lengths × 1.0142). Neighbours are an element's atoms up to 1.25 times as far as its nearest. A Bader charge is left out where the program warned that the basins are ill-defined. A segregation energy is a form's energy less that of the guest's lowest form in the perfect crystal, so a negative one means that the boundary binds it. Whether the guest would dissolve or precipitate isn't tested.", "known_errors": "In our tests on 6 cases in conducting compounds, twice the area moved the lowest segregation energy by 0.03 eV on average (3% of the mean size, and at most 0.05 eV), and the change in the work of separation by 0.02 eV on average (2% of the mean size, and at most 0.03 eV). Harder searches on other potentials found a form over 0.05 eV lower, in the bulk or at the boundary, in 1 of 20 random cases, and on the faces in 1 of 20. The wider cells were of NiAl, RuAl and TiN, the searches were in those, ZrN and TaN, and neither had a silicide or an antisite. An added guest in a conducting compound has many forms. ", "lab_check": "Too few measurements could be compared to pass or fail our segregation energies in conducting compounds. Against the only one, a loosely measured free energy in NiAl, r²SCAN bound the guest too strongly, by 438% of the measured size.", "clean_boundary": {"method": "r²SCAN", "crystal": "CsCl type", "sigma": 3, "disorientation_deg": 60.0, "energy_J_m2": 1.667, "excess_volume_A": 0.4, "work_of_separation_J_m2": 3.26, "roomiest_hole_radius_A": 2.08, "roomiest_hole_radius_in_the_bulk_A": 1.67, "repeat_in_coincidence_cells": 1, "found_by": "A search of 989 trials on interatomic potentials, ranked by the learned PET-MAD, varied the grains' slide, the boundary's number of atoms and its repeat, at the crystal's composition. r²SCAN relaxed the lowest candidates, and this is the lowest of those that ended soundly, or the simplest that ties with it."}, "in_the_perfect_crystal": [{"form": "interstitial", "r²SCAN": {"nearest_site_of_the_clean_cell_A": 1.49, "guest_to_neighbours_A": {"Al": [1.85, 1.85], "Rh": [2.13, 2.13, 2.13, 2.13]}, "guest_Voronoi_volume_A3": 8.4, "largest_move_of_the_host_A": 0.36, "guest_Bader_charge_e": -1.79}}, {"form": "interstitial", "r²SCAN": {"nearest_site_of_the_clean_cell_A": 1.49, "guest_to_neighbours_A": {"Rh": [1.88, 1.88], "Al": [2.1, 2.1, 2.1, 2.1]}, "guest_Voronoi_volume_A3": 8.2, "largest_move_of_the_host_A": 0.39, "guest_Bader_charge_e": -2.07, "above_the_lowest_eV": 0.41}}], "at_the_boundary": [{"form": "interstitial, on the plane", "such_places_per_nm2": 19.52, "r²SCAN": {"nearest_site_of_the_clean_cell_A": 1.85, "guest_to_neighbours_A": {"Al": [1.98, 1.98], "Rh": [2.08, 2.08, 2.2, 2.2]}, "guest_Voronoi_volume_A3": 9.5, "largest_move_of_the_host_A": 0.28, "segregation_energy_eV": -2.16}}, {"form": "interstitial, 0.9 Å from the plane", "such_places_per_nm2": 39.05, "r²SCAN": {"nearest_site_of_the_clean_cell_A": 1.29, "guest_to_neighbours_A": {"Al": [1.91, 2.15, 2.19], "Rh": [1.98, 2.26, 2.26]}, "guest_Voronoi_volume_A3": 10.4, "largest_move_of_the_host_A": 0.65, "segregation_energy_eV": -1.49}}], "lowest_form": {"segregation_energy_eV": {"r²SCAN": -2.16, "PBEsol": -2.14, "RPBE": -1.9}, "agreement": "The methods agree on the sign. In r²SCAN, PBEsol and RPBE the boundary binds the guest. They span 0.26 eV, or 12% of the largest."}, "cohesion": {"method": "The cell is parted at a weak cut, though not the weakest, by 13 Å of vacuum, with a dipole correction, and relaxed. The change in the work of separation is the guest's energy on the faces less that in its lowest form at the boundary (Rice and Wang's measure), so a positive one strengthens it and a negative one embrittles it. This is ideal brittle parting, with no plasticity, and it matters only as far as the guest gathers there. r²SCAN relaxed 2 of the potential's forms on the faces.", "lab_check": "Too few measurements could be compared to pass or fail our changes to cohesion in conducting compounds. r²SCAN had the right sign for 0 of 2 guests that mechanical tests find to strengthen NiAl's boundaries, or for 2 of 2 with the guest left where the cut finds it. No other compound was checked.", "doubts": ["Some of these results are doubtful; see the notes after them."], "with_the_guest_in_its_lowest_form_on_or_just_under_either_face": {"form": "added, 0.3 Å beyond the outermost plane of a face that ends in Rh", "r²SCAN": {"guest_to_neighbours_A": {"Rh": [1.88, 1.88, 2.12], "Al": [2.11]}, "largest_move_of_the_host_A": 0.3, "guest_Bader_charge_e": -0.75, "change_in_work_function_eV": -0.02, "segregation_energy_eV": -3.36}, "change_in_work_of_separation_eV_per_guest": {"r²SCAN": -1.2, "PBEsol": -1.14, "RPBE": -1.1}, "at_this_coverage": {"r²SCAN": {"J_m2": -0.31, "percent_of_the_clean_work": -9.6}}, "agreement": "The methods agree on the sign. In r²SCAN, PBEsol and RPBE it lowers the work of this parting, which may not be the easiest. They span 0.10 eV, or 8% of the largest."}, "with_the_guest_left_where_that_cut_finds_it": "the same form", "notes_on_the_results": {"doubts": ["So its faces are metastable, and the value of a guest that disturbs them is unsure by up to about 0.3 eV."]}}, "structure": {"about": "The lowest form at the boundary, relaxed in r²SCAN, in Å, from the guest outwards. The boundary is normal to z.", "cell": [[8.425, 0.0, 0.0], [4.212, 7.296, 0.0], [0.0, 0.0, 24.867]], "atoms": "C 0.00 0.00 0.00; Al 1.34 -0.77 1.24; Al 1.34 -0.77 -1.24; Rh -0.90 0.53 1.80; Rh -0.90 0.53 -1.80; Rh 1.02 1.95 0.00; Rh -1.18 -1.86 0.00; Al -3.10 -0.68 -1.24; Al -3.10 -0.68 1.24; Al -0.96 3.03 -1.24; Al -0.96 3.03 1.24; Al -0.92 -1.90 2.74; Al -0.92 -1.90 -2.74; Al 1.19 1.75 2.74; Al 1.19 1.75 -2.74; Rh -3.10 1.79 0.00; Rh 1.17 -3.12 1.98; Rh 1.17 -3.12 -1.98; Rh 3.29 0.55 1.98; Rh 3.29 0.55 -1.98; Rh 1.19 -0.68 3.68; Rh 1.19 -0.68 -3.68; Al -3.01 1.74 -2.72; Al -3.01 1.74 2.72; Al 3.27 2.98 -1.23; Al 3.27 2.98 1.23; Al -0.90 0.52 4.49; Al -0.90 0.52 -4.49; Rh -3.04 -3.11 1.98; Rh -3.04 -3.11 -1.98; Rh -2.99 -0.67 3.69; Rh -2.99 -0.67 -3.69; Rh -0.91 2.93 3.70; Rh -0.91 2.93 -3.70; Rh -5.12 -1.90 0.00; Al 1.20 -3.12 4.50; Al 1.20 -3.13 -4.50; Al 3.31 0.53 4.50; Al 3.31 0.53 -4.50; Rh -0.90 -1.90 5.37; Rh -0.90 -1.91 -5.37; Rh 1.21 1.74 5.37; Rh 3.30 2.96 3.70; Rh 3.30 2.96 -3.70; Rh 1.21 1.74 -5.37; Al -5.11 -1.91 2.77; Al -5.11 -1.91 -2.77; Al -3.01 -3.12 4.50; Al -3.01 -3.12 -4.50; Al 1.21 -0.69 6.22; Al 1.21 -0.69 -6.23; Rh -3.01 1.74 5.37; Rh -3.01 1.74 -5.37; Al -3.00 -0.69 6.23; Al -3.00 -0.69 -6.23; Al -0.90 2.96 6.23; Al -0.90 2.96 -6.23; Rh -0.90 0.53 7.08; Rh -0.90 0.53 -7.09; Al 3.31 2.96 6.23; Al 3.31 2.96 -6.23; Rh -5.11 -1.91 5.37; Rh -5.11 -1.91 -5.37; Rh 1.21 -3.12 7.08; Rh 1.21 -3.12 -7.09; Rh 3.31 0.53 7.08; Rh 3.31 0.53 -7.08; Al -0.90 -1.90 7.96; Al -0.90 -1.90 -7.96; Al 1.21 1.74 7.96; Al 1.21 1.74 -7.96; Rh -3.00 -3.12 7.08; Rh -3.00 -3.12 -7.08; Al -3.01 1.74 7.96; Al -3.01 1.74 -7.96; Rh 1.21 -0.69 8.76; Rh 1.21 -0.69 -8.76; Rh -3.01 -0.69 8.76; Rh -3.01 -0.69 -8.76; Rh -0.90 2.96 8.76; Rh -0.90 2.96 -8.76; Al -5.11 -1.90 7.96; Al -5.11 -1.91 -7.97; Al -0.90 0.53 9.73; Al -0.90 0.53 -9.73; Rh 3.31 2.96 8.76; Rh 3.31 2.96 -8.76; Al 1.21 -3.12 9.73; Al 1.21 -3.12 -9.73; Al 3.31 0.53 9.73; Al 3.31 0.53 -9.73; Al -3.01 -3.12 9.73; Al -3.01 -3.12 -9.73; Rh -0.90 -1.90 10.50; Rh -0.90 -1.90 -10.50; Rh 1.21 1.74 10.50; Rh 1.21 1.74 -10.50; Rh -3.01 1.74 10.50; Rh -3.01 1.74 -10.50; Al 1.21 -0.69 11.21; Al 1.21 -0.69 -11.21; Al -3.01 -0.69 11.21; Al -3.01 -0.69 -11.21; Al -0.90 2.96 11.21; Al -0.90 2.96 -11.21; Rh -5.11 -1.90 10.50; Rh -5.11 -1.90 -10.50; Al 3.31 2.96 11.21; Al 3.31 2.96 -11.21; Rh -0.90 0.53 12.43; Rh 1.21 -3.12 12.43; Rh 3.31 0.53 12.43; Rh -3.01 -3.12 12.43"}, "run_times": ["relaxations with the learned potential PET-MAD, which propose the guest's sites, 3 runs (112 to 128 atoms): 91 to 137 s each on 16 vCPUs (AMD EPYC, Intel Xeon).", "r²SCAN relaxation, 13 runs (112 to 129 atoms): 104 to 541 s each on 8 vCPUs (AMD EPYC, Intel Xeon).", "r²SCAN single point, with a search for lower electronic states, in the DFT code (128 atoms): 32 s on one H100.", "r²SCAN single point, with a search for lower electronic states, in the DFT code, 5 runs (112 to 129 atoms): 29 to 47 s each on one H200.", "PBEsol stresses of the perfect crystal, for its lattice, in the DFT code (2 atoms): 10 s on 16 vCPUs (AMD EPYC).", "PBEsol single point, with a search for lower electronic states, in the DFT code, 4 runs (112 to 129 atoms): 20 to 26 s each on one H200.", "RPBE stresses of the perfect crystal, for its lattice, in the DFT code (2 atoms): 8 s on 16 vCPUs (AMD EPYC).", "RPBE single point, with a search for lower electronic states, in the DFT code, 4 runs (112 to 129 atoms): 19 to 29 s each on one H200.", "r²SCAN single point, with a search for lower electronic states, in the DFT code, 3 runs (112 to 113 atoms): 611 to 775 s each on 8 vCPUs (AMD EPYC, Intel Xeon).", "PBEsol single point, with a search for lower electronic states, in the DFT code, 2 runs (112 to 113 atoms): 296 to 332 s each on 8 vCPUs (AMD EPYC, Intel Xeon).", "RPBE single point, with a search for lower electronic states, in the DFT code, 2 runs (112 to 113 atoms): 333 to 420 s each on 8 vCPUs (AMD EPYC, Intel Xeon)."]}